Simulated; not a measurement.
{"formula": "HgCd2Se3", "space_group": "Cc", "property": "point defect", "of": {"defect": "Li on Hg's site"}, "method": {"name": "DD-RSH-CAM supercell at one k-point, with the atoms held where r²SCAN+rVV10 left them after a search in PBEsol, and corrected for its size", "program": "VASP 6.6.1, with our DFT code for the band gap and the permittivities, and pydefect 0.10.1 for the correction", "known_error": "Four deep acceptors' levels were 0.4 to 1.2 eV deeper than measured."}, "notes": ["Those differ slightly, which adds to the error of any difference between the runs, and can by itself fail a check.", "Charges from +1 to −1 were calculated, in a supercell of 48 atoms whose images lie 11.4 Å apart. There, at one mean-value k-point, away from Γ, VASP relaxed eight defect structures with PBEsol, and then, with r²SCAN+rVV10, the best at each charge that the defect held. A relaxation stops, often at its first step in the second functional, once it is predicted to gain under 4 meV more in the first or 8 meV in the second, and that gain is counted. One that runs out of steps may have up to 50 meV left. The size correction (after Kumagai and Oba) uses a static permittivity of 12.6 to 13.7 by axis, from our DFT code's perturbation theory with r²SCAN. That functional gives this crystal a direct gap of only 0.48 eV, so the permittivity is a rough one, from a coarse k-mesh that avoids the points of high symmetry.", "The remaining notes are on the crystal's structure and ground state.", "With spin–orbit coupling a gap in r²SCAN+rVV10 is usually too narrow, so it needn't be nearer the real one than the gap without."], "caution": "Some of these results are doubtful; see the notes after them.", "structure": {"cell": {"a": 7.488, "b": 12.97, "c": 7.495, "beta": 109.52}, "sites": [["Hg", "4a", 0, 0.0839, 0], ["Cd", "4a", 0.0005, 0.25, 0.5007], ["Cd", "4a", 0.4986, 0.083, 0.5007], ["Se", "4a", 0.3732, 0.4159, 0.1234], ["Se", "4a", 0.3744, 0.2486, 0.627], ["Se", "4a", 0.3773, 0.0836, 0.127]], "relaxed_in": "r²SCAN+rVV10", "starting_structure": "a calculated one from the Alexandria database"}, "values": {"host_band_gap_eV": 1.27, "stable_charges": [1, -1], "further_charges_may_be_stable": true, "transition_levels": [{"charges": "+1/-1", "above_valence_band_eV": 0.15, "below_conduction_band_eV": 1.12}]}, "ground_state": {"method": "r²SCAN+rVV10", "program": "our DFT code", "energy_above_hull_meV_per_atom": 12, "magnetic_order": "none"}, "notes_on_the_results": {"notes": ["VASP then ran DD-RSH-CAM on three of the defect's structures and on the perfect cell, with the atoms held. Those are the states that were stable in r²SCAN or might become so, and the hybrid hasn't tested any other charge. The valence-band top is the perfect cell's highest level, moved by r²SCAN's step from its k-point to the true top, and the gap of 1.3 eV is DD-RSH-CAM's by our DFT code. These values leave out spin–orbit coupling, which narrows the ground state's gap by 0.10 eV. DD-RSH-CAM's share of exact exchange falls from 100% at short range to 12% at long range, which is the inverse of the crystal's electronic permittivity, and is half way between at 0.4 Å.", "As the Fermi level rises through the gap, the defect's charge goes from +1 to −1. (+1/−1) lies 0.15 eV above the valence-band top and 1.12 eV below the conduction-band bottom. It takes more than one electron at once (negative U), and there the charge 0 lies 0.11 eV higher by a hydrogen-like estimate.", "Counting from the valence-band top, the study from r²SCAN+rVV10's energies, in HSE06's gap of 0.9 eV, has (0/−1) shallow, about 0.037 eV from the valence-band top by a hydrogen-like model.", "At a charge of −1, it has 4 Se at 2.54 Å, where Hg had 4 Se at 2.66 Å. At a charge of +1, it has 4 Se at 2.42 to 2.56 Å, where Hg had 4 Se at 2.66 Å, and lies 0.5 Å off the site, and 2 Se atoms have moved 1.0 Å off their sites.", "In DD-RSH-CAM some of the charge is in a band at a charge of 0, so that state is left out.", "These further numbers aren't settled. A state at a charge of 0 isn't counted, since some of the charge is in a band. If it is counted, then by DD-RSH-CAM's own states, at +1, 0 and −1, (+1/0) lies 0.04 eV above the valence-band top, and (0/−1) lies 0.26 eV above the valence-band top. The energy of so spread a hole depends on the cell. At its one k-point, the perfect crystal's highest filled level lies 0.08 eV below the valence-band top, and the hole gains up to 0.20 eV by exchange with itself.", "Places off the site weren't searched at a charge of −1, and so small an ion may lie lower at one. This Li has no valence electron left to give once the defect's charge is −1, so at +1 the further holes are on the host's atoms, some of which may have formed a new bond. Only the nearest neighbours are listed, so longer bonds may be left out.", "A charge of 0 came out stable in r²SCAN, and here its energy is only an estimate, so the level that skips it may be false.", "The remaining notes are on the crystal's structure and ground state.", "In r²SCAN+rVV10, a gap as narrow as this crystal's is often half the real one, or less."]}, "run_times": {"this_property": ["Our DFT code, r²SCAN DFPT permittivity and Born charges with their ground state (12 atoms, 5×5×5 k-mesh, further k-points of its own for the field's response): 3.6 min on 16 vCPUs (AMD EPYC).", "Our DFT code, RPA@r²SCAN dielectric matrix at one q-point with its ground state (12 atoms, 3 k-points, 1,431 empty bands, 150 eV screening cutoff): 66 s on 16 vCPUs (AMD EPYC).", "Our DFT code, DD-RSH-CAM single point (12 atoms, 60 k-points): 4.1 min on 32 vCPUs (AMD EPYC).", "Our DFT code, r²SCAN single point, 2 runs (12 atoms): 16 s (3×3×3 k-mesh) and 46 s (5×5×5 k-mesh) on 4 vCPUs (AMD EPYC).", "Our DFT code, r²SCAN single point with band energies (12 atoms, 84 k-points, bands at 136 k-points): 34 s on 16 vCPUs (AMD EPYC).", "Our DFT code, r²SCAN single point with band energies, 2 runs (12 atoms): 28 s (63 k-points, bands at 4 k-points) and 34 s (84 k-points, bands at 5 k-points) on 4 vCPUs (AMD EPYC).", "Our DFT code, HSE06 single point (12 atoms, 60 k-points): 2.1 min on 32 vCPUs (AMD EPYC).", "Our DFT code, r²SCAN DFPT permittivity and Born charges with their ground state (12 atoms, 3×3×3 k-mesh): 4.6 min on 16 vCPUs (AMD EPYC).", "Our DFT code, r²SCAN DFPT Γ-point phonons with their ground state (12 atoms, 3×3×3 k-mesh): 34 min on 16 vCPUs (AMD EPYC).", "pydefect, finite-size charge corrections, 9 runs: 2 to 3 s each on 4 vCPUs, summing to 20 s.", "Its runs, timed or not, include those on the perfect crystal, and the semilocal search for the defect's structures."]}}